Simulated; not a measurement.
{"formula": "Ga5As3S3", "space_group": "Pmm2", "property": "point defect", "of": {"defect": "Ni on Ga's site", "site": ["Ga", "1a", 0, 0, 0]}, "method": {"name": "HSE06 supercell at one k-point, with the atoms held where r²SCAN left them after a search in PBEsol, and corrected for its size", "program": "VASP 6.6.1, with our DFT code for the band gap and the permittivities, and pydefect 0.10.1 for the correction", "known_error": "Twelve levels of V to Ni in five semiconductors, none an oxide or halide, lay 0.2 eV too near the valence band on average and up to 0.75."}, "notes": ["VASP then ran HSE06 on five of the defect's structures and on the perfect cell, with the atoms held. Those are the states that were stable in r²SCAN or might become so, with any other spin that lay lowest in PBEsol but that neither of the two could hold, and the hybrid hasn't tested any other charge. The valence-band top is the perfect cell's highest level, moved by r²SCAN's step from its k-point to the true top, and the gap of 1.7 eV is HSE06's by our DFT code.", "Only the nearest neighbours are listed, so longer bonds may be left out.", "The remaining notes are on the crystal's structure and ground state.", "The gap in r²SCAN is typically 20 to 30% too narrow, by our tests."], "caution": "Some of these results are doubtful; see the notes after them.", "structure": {"cell": {"a": 3.884, "b": 11.606, "c": 5.577}, "sites": [["Ga", "1a", 0, 0, 0], ["Ga", "2g", 0, 0.3454, 0.0274], ["Ga", "2h", 0.5, 0.1748, 0.5042], ["As", "1c", 0.5, 0, 0.2597], ["As", "2g", 0, 0.1767, 0.7627], ["S", "1b", 0, 0.5, 0.7964], ["S", "2h", 0.5, 0.3401, 0.2738]], "relaxed_in": "r²SCAN", "starting_structure": "a calculated one, made by putting other elements into a structure from the Materials Project or the Crystallography Open Database and relaxing it with the learned potential PET-OMat"}, "values": {"host_band_gap_eV": 1.71, "stable_charges": null, "transition_levels": [{"charges": "+1/0", "above_valence_band_eV": null, "below_conduction_band_eV": null}, {"charges": "0/-1", "above_valence_band_eV": 0.32, "below_conduction_band_eV": 1.39}, {"charges": "-1/-2", "above_valence_band_eV": 1.47, "below_conduction_band_eV": 0.25}]}, "ground_state": {"method": "r²SCAN", "program": "our DFT code", "energy_above_hull_meV_per_atom": 20, "magnetic_order": "none"}, "notes_on_the_results": {"notes": ["Charges from +1 to −3 were calculated, in a supercell of 55 atoms whose images lie 9.6 Å apart. There, at one mean-value k-point, away from Γ, VASP relaxed 25 defect structures with PBEsol, and then, with r²SCAN, the best at each charge that the defect held. A relaxation stops, often at its first step in the second functional, once it is predicted to gain under 4 meV more in the first or 8 meV in the second, and that gain is counted. One that runs out of steps may have up to 50 meV left. The size correction (after Kumagai and Oba) uses a static permittivity of 10.2 to 12.7 by axis. Of three sites it is on the one that is lowest at a charge of −1, by 0.14 and 0.84 eV in PBEsol. Its other charges were started only there, and on another site its levels may differ.", "A carrier is widely spread in the hybrid. In so small a cell its exchange with itself and the size correction then make its level too deep, so that isn't settled.", "As the Fermi level rises through the gap, the defect's charge seems to go from +1 to 0, then −1, then −2. (+1/0) isn't settled, and came out 0.03 eV above the valence-band top and 1.68 eV below the conduction-band bottom. (0/−1) lies 0.32 eV above the valence-band top and 1.39 eV below the conduction-band bottom. (−1/−2) lies 1.47 eV above the valence-band top and 0.25 eV below the conduction-band bottom.", "Counting from the valence-band top, the study from r²SCAN's energies, in the same gap, has (0/−1) at 0.48 eV; (−1/−2) at 1.34 eV.", "At a charge of −1, with two unpaired electrons and 78% of the atoms' spin on one Ni, it has 4 As at 2.31 to 2.34 Å, where Ga had 4 As at 2.43 Å. At a charge of −2, with one unpaired electron and 88% of the atoms' spin on one Ni, it has 4 As at 2.29 Å, where Ga had 4 As at 2.43 Å. At a charge of 0, with three unpaired electrons and 59% of the atoms' spin on one Ni, it has 4 As at 2.31 to 2.34 Å, where Ga had 4 As at 2.43 Å. At a charge of +1, with two unpaired electrons and 68% of the atoms' spin on one Ni, it has 4 As at 2.31 Å, where Ga had 4 As at 2.43 Å.", "At a charge of +1 a carrier has a wide orbital, which in so small a cell gains up to 0.10 eV too much by exchange with itself, so it may be bound that much less.", "Where Ni has a partly filled d or f shell, its levels are less sure, since its structures and spins come from semilocal functionals, and a hybrid too can misplace such a shell. That near the conduction-band bottom, and at so high a charge, (−1/−2) may not lie in the gap at all, given the error of the correction for the cell's size."]}, "run_times": {"this_property": ["Our DFT code, r²SCAN single point (11 atoms, 32 k-points): 12 s on 4 vCPUs (Intel Xeon).", "Our DFT code, HSE06 single point with band energies (11 atoms, 64 k-points, bands at 4 k-points): 1.8 min on 16 vCPUs (AMD EPYC).", "Our DFT code, r²SCAN single point with band energies (11 atoms, 72 k-points, bands at 4 k-points): 20 s on 4 vCPUs (Intel Xeon).", "Our DFT code, r²SCAN DFPT Γ-point phonons, permittivity and Born charges with their ground state (11 atoms, 100 k-points, further k-points of its own for the field's response): 2.2 min on 16 vCPUs (Intel Xeon).", "pydefect, finite-size charge corrections, 30 runs: 2 to 3 s each on 4 vCPUs, summing to 79 s.", "Its runs, timed or not, include those on the perfect crystal, and the semilocal search for the defect's structures."]}}